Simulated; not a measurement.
{"formula": "Mg3FeO4", "space_group": "P-1", "property": "electric field gradients and quadrupole couplings", "method": {"name": "r²SCAN+U (U = 2.5 eV on Fe)", "program": "dft", "known_error": "In our tests on 74 crystals, none a known magnet or with a U, 83 quadrupole couplings lay typically 10% from the measured ones, but small ones can be far off, and in four salts with nearly degenerate d orbitals Fe's Mössbauer splittings were mostly 1.6 to 3 times too large."}, "notes": ["The gradients are for atoms at rest. Vzz is the tensor's principal value of largest size. A coupling is the size of eQVzz/h, for the isotope's tabulated quadrupole moment Q (Stone, IAEA, INDC(NDS)-0833, 2021). A site's number counts its element's sites in the structure's order.", "The gradients are those of the magnetic state, whose order, uneven filling of the orbitals or slight distortion can give a site a gradient or an asymmetry that the structure's symmetry forbids. Where it makes a site's atoms differ, the largest is given. An NQR line leaves out the hyperfine field of that order, which would split it.", "The remaining notes are on the crystal's structure and ground state.", "In our tests on oxides, the gap in r²SCAN with a U missed measured ones by 0.5 eV on average, and was about as often too wide as too narrow.", "r²SCAN+U can choose the wrong magnetic order, or give one to a crystal that really has none.", "With a U, an order of the d orbitals can distort a crystal far more than it really does."], "caution": "Some of these results are doubtful; see the notes after them.", "values": {"sites": {"Mg1": {"Vzz_1e21_V_per_m2": -0.39, "asymmetry": 0.52, "Vzz_axis": "at 19° to its shortest bond (to O)", "isotope": "25Mg", "quadrupole_coupling_size_MHz": 1.88, "highest_NQR_line_MHz": 0.539}, "Mg2": {"Vzz_1e21_V_per_m2": -0.25, "asymmetry": 1.0, "isotope": "25Mg", "quadrupole_coupling_size_MHz": 1.22, "highest_NQR_line_MHz": 0.323}, "Fe": {"Vzz_1e21_V_per_m2": 18.7, "asymmetry": 0.21}, "O1": {"Vzz_1e21_V_per_m2": 0.33, "asymmetry": 0.82, "isotope": "17O", "quadrupole_coupling_size_MHz": 0.207, "highest_NQR_line_MHz": 0.056}, "O2": {"Vzz_1e21_V_per_m2": 2.4, "asymmetry": 0.29, "isotope": "17O", "quadrupole_coupling_size_MHz": 1.49, "highest_NQR_line_MHz": 0.439}, "O3": {"Vzz_1e21_V_per_m2": -0.88, "asymmetry": 0.72, "isotope": "17O", "quadrupole_coupling_size_MHz": 0.543, "highest_NQR_line_MHz": 0.151}}}, "structure": {"cell": {"a": 2.995, "b": 4.239, "c": 6.015, "alpha": 90.36, "beta": 90.79, "gamma": 90.31}, "sites": [["Mg", "1a", 0, 0, 0], ["Mg", "2i", 0.4996, 0.5022, 0.2481], ["Fe", "1b", 0, 0, 0.5], ["O", "1c", 0, 0.5, 0], ["O", "1g", 0, 0.5, 0.5], ["O", "2i", 0.4896, 0.9971, 0.7593]], "relaxed_in": "r²SCAN+U (U = 2.5 eV on Fe)", "starting_structure": "a calculated one from the Open Quantum Materials Database"}, "ground_state": {"method": "r²SCAN+U", "program": "dft", "energy_above_hull_meV_per_atom": 14, "magnetic_order": "antiferromagnetic"}, "notes_on_the_results": {"notes": ["Where the asymmetry is near 1, Vzz's sign and axis say little.", "The remaining notes are on the crystal's structure and ground state.", "The crystal's structure is within 0.1 Å of space group P2/m.", "The crystal's relaxation began in space group Pmmm with 8 atoms in the primitive cell, and didn't keep that symmetry.", "The lowest calculated mixture of competing phases rests on the fitted energy of Fe, with which that metal's compounds are usually off by 0.1 eV for each of its atoms, and seldom by over 0.3. Alloys and other metal-rich compounds of Fe are left out in r²SCAN+U, and one of them might lower the mixture.", "The electrons with a U may settle in several states, and this is the lowest that a search found in this cell."]}, "run_times": {"this_property": ["r²SCAN+U single point with electric field gradients (16 atoms, 270 k-points, spin-polarised): 17 s on 16 vCPUs (AMD EPYC)."]}}